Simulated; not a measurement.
{"material": "I4/mcm CuAl₂(101) on R-3c Ni₃C(01-12)", "family": "joints between two conductors", "design": {"substrate": "Ni3C", "film": "CuAl2", "fit": 1}, "method": "One abrupt interface between two stoichiometric slabs in vacuum, at 0 K, with the film strained to the substrate. Indices are on the axes of each space group's standard setting. Each crystal was relaxed beforehand in r²SCAN+rVV10 in VASP. The learned potential PET-MAD ranked its faces and endings, and with D3 chose the arrangement, and but for magnetic metals and some other magnets set the film's thinning and inner displacements and each slab's far face, which DFT holds as they are. r²SCAN+rVV10 in our DFT code (PAW, 480 eV, dipole correction) relaxed up to 6 Å on each side of the interface, and the same atoms of each slab alone, for up to three pairs of endings. The values are those of the pair with the highest work of separation less the cost of its two cuts, which is the potential's less what the bare slabs gain in DFT.", "check_against_measurements": {"summary": "The works were compared with published values for 30 pairs. The 6 pairs of solid elements, whose values rest on estimated surface energies, were 0.27 J/m² off (root mean square), but the 24 of a metal on a carbide, nitride or boride, mostly measured as liquid drops and then raised by 28% (the median by which the solid metals' calculated surface energies exceed their liquids' measured surface tensions), were 1.3 J/m² too high on average, and their differences hardly beat predicting none (1.15 against 1.26 J/m²). The work functions of 41 faces, nearly all of elements, were 0.31 eV off, and 0.11 eV too low on average. Works between other compounds, and the distance, are unchecked. About a fifth of the library was added after this comparison: most of its magnets, ordered alloys and semimetals, every crystal of over 24 atoms, and those with Pr, Nd or a noble gas.", "properties": {"work of separation": {"bar": "missed, with an error in a change of 1.18 J/m², against a bar of 0.45 and 1.44 for predicting no change", "least_change_taken_as_resolved": "1.45 J/m²"}, "contact potential": {"bar": "missed, with an error in a change of 0.41 eV, against a bar of 0.30 and 0.82 for predicting no change", "least_change_taken_as_resolved": "0.45 eV"}}}, "warnings": ["Nothing tests how far the two crystals would react in time, or whether this interface could be grown. Other faces, endings or oxygen contents can give very different values."], "caution": "Some of these results are doubtful; see the notes after them.", "substrate": {"formula": "Ni3C", "space_group": "R-3c", "lattice_lengths_A": [4.548, 4.548, 12.779], "face": "(01-12)", "cells_in_the_ending": 1, "outer_planes_before_relaxing": "Ni₂, Ni₂ at 1.1 Å, C₂ at 1.7 Å, Ni₂ at 2.3 Å", "on_the_relaxed_bare_face": "each element's outermost atom lies at a depth of 0.0 Å for Ni and 1.5 Å for C", "bare_work_function_eV": 4.59}, "film": {"formula": "CuAl2", "space_group": "I4/mcm", "lattice_lengths_A": [5.99, 5.99, 4.791], "face": "(101)", "cells_in_the_ending": 1, "outer_planes_before_relaxing": "Al, Cu at 0.3 Å, Al at 0.7 Å, Al at 1.9 Å", "on_the_relaxed_bare_face": "each element's outermost atom lies at a depth of 0.0 Å for Al and 0.3 Å for Cu", "note": "The lattice lengths are the unstrained crystal's, and the bare levels the strained film's.", "bare_work_function_eV": 4.68}, "fit": "4 cells of CuAl₂(101) on 4 of Ni₃C(01-12), with [1-1-1] along [01-1-1], in 91.0 Å² and 212 atoms; the film is strained by +2.9% and −3.7% in the plane and +0.5% along its normal", "values": {"work_of_separation_J_per_m2": 4.41, "shortest_distance_across_A": 2.33, "contact_potential_eV": 0.09}, "standard_errors": {}, "definitions": {"work_of_separation_J_per_m2": "The energy to part the interface into two relaxed slabs, with the film still strained.", "shortest_distance_across_A": "The shortest distance between an atom of the substrate and one of the film.", "contact_potential_eV": "The film's work function less the substrate's, on the bare faces that join."}, "search": ["the learned potential PET-MAD, with D3's dispersion, relaxed 32 placings of 2 pairs of endings, and has a work of separation of 4.73 J/m² for this one", "Ni₃C ends, before relaxing and in one cell of its face, in Ni₂, Ni₂ at 1.1 Å, C₂ at 1.7 Å, Ni₂ at 2.3 Å", "CuAl₂ ends, before relaxing and in one cell of its face, in Al, Cu at 0.3 Å, Al at 0.7 Å, Al at 1.9 Å"], "other_endings": ["in the same DFT with Ni₃C ending in Ni₂, C₂ at 0.6 Å, Ni₂ at 1.2 Å, Ni₂ at 2.3 Å, which ranks 1.46 J/m² behind: contact potential −0.22 eV and work of separation 2.96 J/m², with a bare work function of 4.90 eV for Ni₃C and Al–C nearest across (its joined cell's furthest atom, of Cu, moved 0.53 Å)"], "bonding": "shortest distance across 2.33 Å (Al–Ni, the film's atom first); contacts within 1.17 times their covalent radii and 0.7 Å of both atoms' shortest: Al–Ni 39.5 per nm² at 2.33–2.74 Å, Cu–Ni 22.0 per nm² at 2.50–2.71 Å", "structure": {"cell_A": [[0.0, 5.004, 0.0], [-18.192, 0.0, 0.0], [0.0, 0.0, 38.4]], "symbols": "Ni Ni C C Ni Ni Ni Ni Ni Ni C C Ni Ni Ni Ni Ni Ni C C Ni Ni Ni Ni Ni Ni C C Ni Ni Ni Ni Ni Ni C C Ni Ni Ni Ni Ni Ni C C Ni Ni Ni Ni Ni Ni C C Ni Ni Ni Ni Ni Ni C C Ni Ni Ni Ni Ni Ni C C Ni Ni Ni Ni Ni Ni C C Ni Ni Ni Ni Ni Ni C C Ni Ni Ni Ni Ni Ni C C Ni Ni Ni Ni Ni Ni C C Ni Ni Ni Ni Ni Ni C C Ni Ni Ni Ni Ni Ni C C Ni Ni Ni Ni Ni Ni C C Ni Ni Ni Ni Al Cu Al Al Cu Al Al Cu Al Al Cu Al Al Cu Al Al Cu Al Al Cu Al Al Cu Al Al Cu Al Al Cu Al Al Cu Al Al Cu Al Al Cu Al Al Cu Al Al Cu Al Al Cu Al Al Cu Al Al Cu Al Al Cu Al Al Cu Al Al Cu Al Al Cu Al Al Cu Al Al Cu Al Al Cu Al Al Cu Al Al Cu Al Al Cu Al", "substrate_atoms": 128, "positions_from_the_learned_potential_A": [[-9.81, 0.15, 6.86], [-10.65, 2.64, 6.86], [-11.4, 4.29, 7.17], [-13.61, 1.79, 7.17], [-12.89, 3.38, 7.74], [-12.12, 0.88, 7.74], [-9.85, 1.56, 8.91], [-10.61, 4.06, 8.91], [-12.1, 2.21, 9.98], [-12.91, 4.71, 9.98], [-13.64, 1.32, 10.57], [-11.38, 3.82, 10.57], [-10.62, 0.43, 11.16], [-9.84, 2.93, 11.16], [-12.16, 3.59, 12.24], [-12.85, 1.09, 12.24], [-9.84, 4.26, 13.33], [-10.63, 1.76, 13.33], [-11.37, 3.37, 13.9], [-13.64, 0.87, 13.9], [-12.9, 2.48, 14.47], [-12.1, 4.99, 14.47], [-9.87, 0.64, 15.6], [-10.57, 3.15, 15.56], [-12.1, 1.32, 16.62], [-12.89, 3.82, 16.62], [-13.61, 0.42, 17.19], [-11.38, 2.93, 17.21], [-10.65, 4.54, 17.82], [-9.87, 2.02, 17.83], [-12.12, 2.75, 18.92], [-12.9, 0.3, 18.91], [-5.27, 0.15, 6.86], [-6.1, 2.64, 6.86], [-6.85, 4.29, 7.17], [-9.06, 1.79, 7.17], [-8.34, 3.38, 7.74], [-7.57, 0.88, 7.74], [-5.3, 1.56, 8.91], [-6.06, 4.06, 8.91], [-7.56, 2.21, 9.98], [-8.36, 4.71, 9.98], [-9.09, 1.32, 10.57], [-6.83, 3.82, 10.57], [-6.08, 0.43, 11.16], [-5.29, 2.93, 11.16], [-7.61, 3.59, 12.24], [-8.3, 1.09, 12.24], [-5.29, 4.26, 13.33], [-6.08, 1.76, 13.33], [-6.82, 3.37, 13.92], [-9.09, 0.87, 13.91], [-8.35, 2.48, 14.5], [-7.56, 4.98, 14.5], [-5.34, 0.65, 15.59], [-6.05, 3.14, 15.6], [-7.58, 1.33, 16.7], [-8.38, 3.82, 16.71], [-9.08, 0.43, 17.29], [-6.87, 2.93, 17.28], [-6.12, 4.56, 17.81], [-5.33, 2.02, 17.84], [-7.58, 2.78, 19.05], [-8.36, 0.23, 19.04], [-0.72, 0.15, 6.86], [-1.55, 2.64, 6.86], [-2.31, 4.29, 7.17], [-4.51, 1.79, 7.17], [-3.8, 3.38, 7.74], [-3.02, 0.88, 7.74], [-0.76, 1.56, 8.91], [-1.51, 4.06, 8.91], [-3.01, 2.21, 9.98], [-3.81, 4.71, 9.98], [-4.54, 1.32, 10.57], [-2.28, 3.82, 10.57], [-1.53, 0.43, 11.16], [-0.75, 2.93, 11.16], [-3.07, 3.59, 12.24], [-3.76, 1.09, 12.24], [-0.74, 4.26, 13.33], [-1.53, 1.76, 13.33], [-2.28, 3.37, 13.91], [-4.55, 0.87, 13.91], [-3.81, 2.48, 14.5], [-3.02, 4.97, 14.5], [-0.78, 0.63, 15.58], [-1.5, 3.12, 15.58], [-3.01, 1.29, 16.68], [-3.82, 3.8, 16.71], [-4.54, 0.42, 17.25], [-2.29, 2.89, 17.26], [-1.48, 4.47, 17.81], [-0.75, 1.97, 17.82], [-2.99, 2.76, 19.02], [-3.76, 0.2, 18.96], [-14.36, 0.15, 6.86], [-15.2, 2.64, 6.86], [-15.95, 4.29, 7.17], [-18.15, 1.79, 7.17], [-17.44, 3.38, 7.74], [-16.67, 0.88, 7.74], [-14.4, 1.56, 8.91], [-15.16, 4.06, 8.91], [-16.65, 2.21, 9.98], [-17.46, 4.71, 9.98], [-18.18, 1.32, 10.57], [-15.92, 3.82, 10.57], [-15.17, 0.43, 11.16], [-14.39, 2.93, 11.16], [-16.71, 3.59, 12.24], [-17.4, 1.09, 12.24], [-14.38, 4.26, 13.33], [-15.18, 1.76, 13.33], [-15.92, 3.37, 13.9], [-0.0, 0.87, 13.91], [-17.45, 2.47, 14.48], [-16.66, 4.98, 14.48], [-14.44, 0.64, 15.55], [-15.13, 3.14, 15.56], [-16.65, 1.29, 16.66], [-17.46, 3.79, 16.66], [-18.15, 0.39, 17.25], [-15.94, 2.91, 17.23], [-15.15, 4.51, 17.77], [-14.36, 2.04, 17.75], [-16.67, 2.66, 18.93], [-17.46, 0.2, 19.02], [-11.93, 1.02, 31.54], [-14.24, 0.61, 31.33], [-13.69, 3.16, 31.05], [-11.26, 3.07, 29.76], [-15.21, 4.29, 29.42], [-13.11, 0.52, 29.02], [-13.62, 2.96, 27.93], [-11.52, 4.27, 27.53], [-15.44, 0.52, 27.25], [-13.06, 0.5, 25.99], [-12.41, 3.0, 25.68], [-14.87, 3.07, 25.31], [-15.35, 0.47, 24.28], [-13.14, 1.55, 23.63], [-12.77, 4.06, 23.53], [-14.91, 2.6, 22.34], [-14.48, 0.07, 21.94], [-12.82, 1.62, 20.97], [-12.27, 4.12, 20.85], [-14.38, 3.39, 19.91], [-15.17, 0.94, 19.72], [-7.39, 2.27, 31.54], [-9.69, 1.86, 31.33], [-9.14, 4.41, 31.05], [-6.71, 4.32, 29.76], [-10.66, 0.54, 29.42], [-8.56, 1.77, 29.02], [-9.07, 4.21, 27.93], [-6.97, 0.52, 27.53], [-10.89, 1.78, 27.25], [-8.51, 1.75, 25.99], [-7.87, 4.25, 25.68], [-10.32, 4.32, 25.31], [-10.74, 1.76, 24.4], [-8.78, 3.08, 23.45], [-8.08, 0.58, 23.63], [-10.32, 4.93, 22.39], [-10.75, 2.49, 22.03], [-7.56, 4.04, 21.21], [-8.42, 1.55, 21.09], [-10.65, 0.91, 20.03], [-9.84, 3.45, 19.79], [-2.84, 3.52, 31.54], [-5.15, 3.12, 31.33], [-4.6, 0.66, 31.05], [-2.16, 0.57, 29.76], [-6.12, 1.79, 29.42], [-4.02, 3.03, 29.02], [-4.52, 0.46, 27.93], [-2.43, 1.77, 27.53], [-6.34, 3.03, 27.25], [-3.97, 3.0, 25.99], [-3.32, 0.5, 25.68], [-5.77, 0.57, 25.31], [-6.36, 2.97, 24.29], [-4.18, 4.24, 23.79], [-3.69, 1.78, 23.59], [-5.75, 0.48, 22.43], [-5.38, 2.96, 22.07], [-3.04, 4.03, 21.33], [-3.84, 1.53, 20.88], [-6.15, 0.98, 20.01], [-5.26, 3.53, 19.74], [-16.48, 4.77, 31.54], [-0.6, 4.37, 31.33], [-0.05, 1.91, 31.05], [-15.81, 1.82, 29.76], [-1.57, 3.04, 29.42], [-17.66, 4.28, 29.02], [-18.17, 1.71, 27.93], [-16.07, 3.02, 27.53], [-1.8, 4.28, 27.25], [-17.61, 4.26, 25.99], [-16.96, 1.75, 25.68], [-1.23, 1.82, 25.31], [-1.73, 4.26, 24.19], [-17.83, 0.64, 23.72], [-17.28, 3.14, 23.53], [-1.38, 2.01, 22.39], [-0.66, 4.52, 21.92], [-17.32, 1.48, 21.18], [-16.59, 3.98, 20.91], [-0.7, 3.18, 19.98], [-1.53, 0.78, 19.82]], "relaxed_positions_A": [[-9.81, 0.15, 6.86], [-10.65, 2.64, 6.86], [-11.4, 4.29, 7.17], [-13.61, 1.79, 7.17], [-12.89, 3.38, 7.74], [-12.12, 0.88, 7.74], [-9.85, 1.56, 8.91], [-10.61, 4.06, 8.91], [-12.1, 2.21, 9.98], [-12.91, 4.71, 9.98], [-13.64, 1.32, 10.57], [-11.38, 3.82, 10.57], [-10.62, 0.43, 11.16], [-9.84, 2.93, 11.16], [-12.16, 3.59, 12.24], [-12.85, 1.09, 12.24], [-9.84, 4.26, 13.33], [-10.63, 1.76, 13.33], [-11.37, 3.37, 13.9], [-13.64, 0.87, 13.9], [-12.91, 2.48, 14.47], [-12.1, 4.99, 14.47], [-9.86, 0.64, 15.6], [-10.57, 3.16, 15.57], [-12.1, 1.33, 16.62], [-12.89, 3.83, 16.61], [-13.61, 0.43, 17.19], [-11.39, 2.94, 17.22], [-10.64, 4.55, 17.83], [-9.87, 2.03, 17.84], [-12.12, 2.77, 18.92], [-12.9, 0.31, 18.91], [-5.27, 0.15, 6.86], [-6.1, 2.64, 6.86], [-6.85, 4.29, 7.17], [-9.06, 1.79, 7.17], [-8.34, 3.38, 7.74], [-7.57, 0.88, 7.74], [-5.3, 1.56, 8.91], [-6.06, 4.06, 8.91], [-7.56, 2.21, 9.98], [-8.36, 4.71, 9.98], [-9.09, 1.32, 10.57], [-6.83, 3.82, 10.57], [-6.08, 0.43, 11.16], [-5.29, 2.93, 11.16], [-7.61, 3.59, 12.24], [-8.3, 1.09, 12.24], [-5.29, 4.26, 13.33], [-6.08, 1.76, 13.33], [-6.82, 3.37, 13.92], [-9.09, 0.87, 13.92], [-8.35, 2.48, 14.5], [-7.56, 4.98, 14.5], [-5.33, 0.65, 15.59], [-6.05, 3.15, 15.6], [-7.58, 1.34, 16.7], [-8.37, 3.83, 16.71], [-9.07, 0.44, 17.31], [-6.86, 2.94, 17.29], [-6.12, 4.57, 17.81], [-5.32, 2.03, 17.85], [-7.58, 2.81, 19.06], [-8.35, 0.27, 19.06], [-0.72, 0.15, 6.86], [-1.55, 2.64, 6.86], [-2.31, 4.29, 7.17], [-4.51, 1.79, 7.17], [-3.8, 3.38, 7.74], [-3.02, 0.88, 7.74], [-0.76, 1.56, 8.91], [-1.51, 4.06, 8.91], [-3.01, 2.21, 9.98], [-3.81, 4.71, 9.98], [-4.54, 1.32, 10.57], [-2.28, 3.82, 10.57], [-1.53, 0.43, 11.16], [-0.75, 2.93, 11.16], [-3.07, 3.59, 12.24], [-3.76, 1.09, 12.24], [-0.74, 4.26, 13.33], [-1.53, 1.76, 13.33], [-2.28, 3.37, 13.91], [-4.55, 0.87, 13.92], [-3.81, 2.48, 14.5], [-3.02, 4.97, 14.5], [-0.78, 0.64, 15.59], [-1.5, 3.13, 15.59], [-3.02, 1.31, 16.68], [-3.82, 3.82, 16.71], [-4.54, 0.43, 17.27], [-2.3, 2.9, 17.27], [-1.48, 4.48, 17.81], [-0.75, 1.98, 17.82], [-2.99, 2.79, 19.03], [-3.75, 0.23, 18.98], [-14.36, 0.15, 6.86], [-15.2, 2.64, 6.86], [-15.95, 4.29, 7.17], [-18.15, 1.79, 7.17], [-17.44, 3.38, 7.74], [-16.67, 0.88, 7.74], [-14.4, 1.56, 8.91], [-15.16, 4.06, 8.91], [-16.65, 2.21, 9.98], [-17.46, 4.71, 9.98], [-18.18, 1.32, 10.57], [-15.92, 3.82, 10.57], [-15.17, 0.43, 11.16], [-14.39, 2.93, 11.16], [-16.71, 3.59, 12.24], [-17.4, 1.09, 12.24], [-14.38, 4.26, 13.33], [-15.18, 1.76, 13.33], [-15.92, 3.37, 13.9], [-0.0, 0.87, 13.91], [-17.45, 2.47, 14.49], [-16.67, 4.98, 14.49], [-14.44, 0.65, 15.55], [-15.14, 3.15, 15.57], [-16.65, 1.3, 16.68], [-17.45, 3.8, 16.66], [-18.15, 0.4, 17.25], [-15.94, 2.92, 17.24], [-15.15, 4.52, 17.79], [-14.36, 2.05, 17.76], [-16.68, 2.66, 18.96], [-17.45, 0.22, 19.02], [-11.95, 0.98, 31.59], [-14.26, 0.58, 31.38], [-13.71, 3.13, 31.1], [-11.27, 3.04, 29.81], [-15.23, 4.26, 29.47], [-13.13, 0.49, 29.07], [-13.63, 2.93, 27.98], [-11.54, 4.24, 27.58], [-15.45, 0.49, 27.3], [-13.08, 0.47, 26.04], [-12.43, 2.97, 25.73], [-14.89, 3.04, 25.36], [-15.39, 0.42, 24.31], [-13.2, 1.59, 23.72], [-12.72, 4.09, 23.56], [-14.89, 2.64, 22.36], [-14.46, 0.11, 21.99], [-12.81, 1.63, 21.0], [-12.27, 4.13, 20.88], [-14.38, 3.43, 19.92], [-15.15, 0.97, 19.75], [-7.4, 2.24, 31.59], [-9.71, 1.83, 31.38], [-9.16, 4.38, 31.1], [-6.73, 4.29, 29.81], [-10.68, 0.5, 29.47], [-8.58, 1.74, 29.07], [-9.09, 4.18, 27.98], [-6.99, 0.49, 27.58], [-10.91, 1.74, 27.3], [-8.53, 1.72, 26.04], [-7.88, 4.22, 25.73], [-10.34, 4.29, 25.36], [-10.78, 1.72, 24.4], [-8.76, 3.06, 23.52], [-8.07, 0.57, 23.67], [-10.27, 4.91, 22.37], [-10.73, 2.48, 22.05], [-7.56, 4.08, 21.21], [-8.42, 1.6, 21.13], [-10.64, 0.92, 20.01], [-9.84, 3.46, 19.81], [-2.85, 3.49, 31.59], [-5.16, 3.08, 31.38], [-4.61, 0.62, 31.1], [-2.18, 0.54, 29.81], [-6.13, 1.75, 29.47], [-4.03, 2.99, 29.07], [-4.54, 0.43, 27.98], [-2.44, 1.74, 27.58], [-6.36, 2.99, 27.3], [-3.98, 2.97, 26.04], [-3.33, 0.47, 25.73], [-5.79, 0.54, 25.36], [-6.35, 2.94, 24.34], [-4.18, 4.24, 23.82], [-3.66, 1.78, 23.62], [-5.73, 0.48, 22.44], [-5.41, 2.97, 22.1], [-3.04, 4.04, 21.35], [-3.84, 1.56, 20.9], [-6.14, 1.0, 20.01], [-5.27, 3.55, 19.77], [-16.5, 4.74, 31.59], [-0.61, 4.33, 31.38], [-0.06, 1.87, 31.1], [-15.82, 1.79, 29.81], [-1.58, 3.01, 29.47], [-17.68, 4.24, 29.07], [-18.18, 1.68, 27.98], [-16.09, 2.99, 27.58], [-1.81, 4.25, 27.3], [-17.63, 4.22, 26.04], [-16.98, 1.72, 25.73], [-1.24, 1.79, 25.36], [-1.74, 4.22, 24.23], [-17.84, 0.61, 23.78], [-17.27, 3.12, 23.56], [-1.38, 2.01, 22.39], [-0.67, 4.53, 21.97], [-17.32, 1.49, 21.2], [-16.59, 4.01, 20.94], [-0.71, 3.21, 20.0], [-1.52, 0.79, 19.84]], "largest_force_eV_per_A": 0.01}, "notes_on_the_results": {"warnings": ["The joined cell has rearranged, moving an atom of Al in CuAl₂ by 1.3 Å, and another search could end elsewhere."]}, "run_times": ["structure search with the learned potential PET-MAD and D3 (212 atoms): 423 s on 16 vCPUs (AMD EPYC).", "r²SCAN+rVV10 relaxation of a slab in our DFT code, 5 runs (84 to 212 atoms): 88 to 1,513 s each on 16 vCPUs (AMD EPYC, Intel Xeon).", "r²SCAN+rVV10 single point of a slab in our DFT code, 5 runs (84 to 212 atoms): 71 to 558 s each on 16 vCPUs (Intel Xeon)."]}